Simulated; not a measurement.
{"formula": "TaVPt2", "space_group": "P4/mmm", "property": "orbital make-up of the electronic states", "method": {"name": "r²SCAN, with Löwdin's projections of the states", "program": "our DFT code", "known_error": "In our tests on 61 crystals, our DFT code and VASP agreed within 0.05 eV on a centre and 1 point on a share nine times in ten, but another choice of orbitals often changes a share by 10 to 60% of itself, and typically moves a centre by 0.1 eV, or by 0.3 for an early metal's d and 0.7 for a metal's p."}, "notes": ["Our DFT code projects the states on free atoms' orbitals, made orthogonal by Löwdin's method, and our own script averages over energy, so counts and shares are approximate.", "A shell's centre is the mean energy of the middle 80% of its filled states, over all its element's atoms, and its marks are the means around their 10% and 90% points. Its count includes its share of the bonds, so a formally empty shell has one too.", "Energies are from the Fermi level, and states are counted down to −12 eV, or −17 for Ta 5d and V 3d. A shell may have gaps between its marks, so its centre is a mean and needn't be a level. Weight in a distant band can pull a mark far out, and the centre too.", "Densities of states are of both spins, and are converged to about 5%, except beside narrow peaks and in dips. Those at the Fermi level are averaged over about 0.1 eV, so beside a steep edge they take in its tail.", "The rest of the states lies in shells that aren't named, such as most elements' outer s, or in no orbital, as between the atoms. Most metals' empty p shells aren't projected on, so their neighbours' counts and shares take in part of that weight.", "These states are calculated without spin–orbit coupling, which would split Pt 5d and Ta 5d."], "caution": "The crystal's structure or ground state is in some doubt; see the notes after the results.", "values": {"filled_shells": {"Ta 5d": {"electrons_per_atom": 4.0, "centre_eV": -2.95, "lower_mark_eV": -6.2, "upper_mark_eV": -0.5}, "V 3d": {"electrons_per_atom": 3.9, "centre_eV": -1.63, "lower_mark_eV": -5.2, "upper_mark_eV": -0.2}, "Pt 5d": {"electrons_per_atom": 8.8, "centre_eV": -4.42, "lower_mark_eV": -6.3, "upper_mark_eV": -2.2}}, "states_at_the_fermi_level_per_eV_per_atom": 0.68, "mean_states_per_eV_per_atom_in_ranges_from_the_fermi_level": {"−1.5 to 0 eV": 0.85, "−0.3 to 0 eV": 0.8, "0 to 0.3 eV": 0.51, "0 to 1.5 eV": 0.69}, "shares_at_the_fermi_level_percent": {"V 3d": 56, "Ta 5d": 21, "Pt 5d": 15, "the rest": 8}, "states_at_the_fermi_level_per_eV_per_atom_of_its_element": {"Ta 5d": 0.57, "V 3d": 1.52, "Pt 5d": 0.21}}, "structure": {"cell": {"a": 3.886, "c": 4.018}, "sites": [["Ta", "1a", 0, 0, 0], ["V", "1c", 0.5, 0.5, 0], ["Pt", "2e", 0, 0.5, 0.5]], "relaxed_in": "r²SCAN", "starting_structure": "a calculated one from the Alexandria database"}, "ground_state": {"method": "r²SCAN", "program": "our DFT code", "energy_above_hull_meV_per_atom": 19, "magnetic_order": "antiferromagnetic"}, "notes_on_the_results": {"notes": ["Within 1.5 eV of the Fermi level the density of states, per eV and atom and averaged over about 0.1 eV, is highest (1.14) at +0.70 eV. Within 1.5 eV of the Fermi level it is lowest (0.46) at +0.45 eV.", "The remaining notes are on the crystal's structure and ground state.", "Only some starts reach its moments, and DFT often gives such a metal moments that the real one lacks, so this one's may not be real."]}, "run_times": {"this_property": ["Our DFT code, r²SCAN single point with density of states (8 atoms, 9×9×9 k-mesh, 16×16×16 k-mesh for the density of states, spin-polarised): 55 s on 16 vCPUs (AMD EPYC)."]}}